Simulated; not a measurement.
{"formula": "LaTiPt2Al", "space_group": "I-4m2", "property": "relaxed structure and formation energy", "method": {"name": "r²SCAN", "program": "dft", "known_error": "On alloys and other crystals with few anions or none in our tests, it missed measured formation enthalpies by 0.05 eV per atom and volumes by 1.5% on average. Its competing phases and elements may have used any of our builds. Put on one zero, their energies agreed within 0.13 meV per atom in nine of ten, but about one magnetic run in fifty ended in another state."}, "notes": ["A learned potential took the relaxation's first steps, and DFT finished it. No distortion of lower symmetry was looked for, except any that an order of spins or orbitals brings, so the crystal may be unstable against one.", "The values with spin–orbit coupling rest on a further run, with no atom moved. All the others leave it out.", "The hull is built from a list of measured and predicted phases of these elements, in the same method. Most of those were relaxed by a learned potential and then loosely by DFT, which in a few left the potential's cell as it was.", "In our tests the cohesive energies of 22 transition metals missed by 0.4 eV per atom on average, and a compound carries its elements' errors in proportion.", "The states at the Fermi level are averaged over about 0.1 eV.", "Our list of phases has no other structure of this formula, so none was compared."], "values": {"formation_energy_eV_per_atom": -1.098, "energy_above_hull_meV_per_atom": 7, "cohesive_energy_eV_per_atom": 5.81, "band_gap_eV": 0.0, "states_at_fermi_level_per_eV_per_atom": 0.94, "unenhanced_sommerfeld_coefficient_mJ_per_K2_per_mol_of_atoms": 2.21, "density_g_per_cm3": 9.99, "volume_Å3_per_atom": 20.08, "magnetic_order": "none", "formation_energy_with_spin_orbit_eV_per_atom": -1.099, "band_gap_with_spin_orbit_eV": 0.0, "states_at_fermi_level_with_spin_orbit_per_eV_per_atom": 0.94, "dimensions_of_bonding": 3, "is_polar": false, "nearest_neighbours_Å": {"Pt–Al": 2.58, "Ti–Pt": 2.58, "La–Pt": 3.25}, "neighbours": {"La": "8 Pt at 3.25 Å, 4 Ti at 3.56 Å and 4 Al at 3.56 Å", "Ti": "4 Pt at 2.58 Å, 4 Al at 2.95 Å and 4 La at 3.56 Å [distorted cuboctahedron]", "Pt": "2 Ti at 2.58 Å, 2 Al at 2.58 Å, 1 Pt at 2.73 Å and 4 La at 3.25 Å", "Al": "4 Pt at 2.58 Å, 4 Ti at 2.95 Å and 4 La at 3.56 Å [distorted cuboctahedron]"}, "lowest_mixture_of_other_formulas": [{"formula": "TiPtAl", "space_group": "P-62c", "share_of_atoms": 0.6, "formation_energy_eV_per_atom": -0.994, "structure_is_by_analogy": true}, {"formula": "LaPt", "space_group": "Cmcm", "share_of_atoms": 0.4, "formation_energy_eV_per_atom": -1.273, "structure_is_from": "the Materials Project"}], "energy_above_that_mixture_meV_per_atom": 7}, "structure": {"cell": {"a": 4.172, "c": 11.534}, "sites": [["La", "2a", 0, 0, 0], ["Ti", "2c", 0, 0.5, 0.25], ["Pt", "4e", 0, 0, 0.3816], ["Al", "2d", 0, 0.5, 0.75]], "relaxed_in": "r²SCAN", "before_relaxation": {"source": "a calculated one from the Alexandria database", "space_group": "I-4m2", "cell": {"a": 4.175, "c": 11.627}, "sites": [["La", "2a", 0, 0, 0], ["Ti", "2c", 0, 0.5, 0.25], ["Pt", "4e", 0, 0, 0.3823], ["Al", "2d", 0, 0.5, 0.75]]}}, "notes_on_the_results": {"notes": ["The formation energy is relative to double hcp La, ω-Ti (lower in r²SCAN than its usual form), fcc Pt and fcc Al.", "The relaxed crystal is itself among the listed phases, one from Alexandria.", "No lower state came from starting with parallel or opposed spins. The first, coarse run had moments, which died in the relaxation."]}, "run_times": {"relaxation_and_ground_state": ["The learned potential PET-MAD, first guess at the structure, which DFT may not use (5 atoms): 9 s on 4 vCPUs (AMD EPYC).", "r²SCAN single point, 14 runs: from 6 s (5 atoms, 288 k-points, light settings) to 44 s (10 atoms, 144 k-points, spin-polarised, light settings) on 4 vCPUs (AMD EPYC), summing to 4.4 min.", "r²SCAN single point (10 atoms, 144 k-points, spin-polarised, light settings): 14 s on 16 vCPUs (AMD EPYC).", "r²SCAN relaxation, 2 runs (5 atoms, 400 k-points, spin-polarised, 6 steps): 32 to 43 s each on 4 vCPUs (AMD EPYC).", "r²SCAN single point with band energies (5 atoms, 512 k-points, bands at 187 k-points): 21 s on 4 vCPUs (AMD EPYC).", "r²SCAN single point with density of states (5 atoms, 243 k-points, 1,944-point k-mesh for the density of states): 14 s on 4 vCPUs (AMD EPYC).", "r²SCAN+SOC single point with density of states (5 atoms, 243 k-points, 1,944-point k-mesh for the density of states): 16 s on 16 vCPUs (AMD EPYC).", "Together these used 33 vCPU-minutes."]}}